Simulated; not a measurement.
{"formula": "MgCrO3", "space_group": "P-1", "property": "refractive index and optical absorption", "method": {"name": "r²SCAN+U by independent particles, moved to HSE06's gap, without excitons, local fields, phonons or spin–orbit coupling", "program": "dft", "known_error": "We have no test on magnets, and in our tests on 54 other crystals with direct gaps over 1.2 eV, it missed the refractive index measured below the gap by 3% on average."}, "notes": ["The onsets share the error of HSE06's gap. In our tests on 44 magnetic insulators of 3d metals, HSE06 missed the measured gap, mostly an edge of absorption, by 0.7 eV on average, and was usually too wide.", "Coordinates of k are in the reciprocal axes of the conventional cell.", "The remaining notes are on the crystal's structure and ground state.", "r²SCAN+U can choose the wrong magnetic order, or give one to a crystal that really has none.", "With a U, an order of the d orbitals can distort a crystal far more than it really does."], "caution": "Some of these results are doubtful; see the notes after them.", "structure": {"cell": {"a": 4.911, "b": 4.977, "c": 5.337, "alpha": 92.37, "beta": 115.64, "gamma": 118.55}, "sites": [["Mg", "2i", 0.2089, 0.3492, 0.0739], ["Cr", "2i", 0.1962, 0.836, 0.5403], ["O", "2i", 0.0171, 0.9573, 0.7344], ["O", "2i", 0.2886, 0.5684, 0.7279], ["O", "2i", 0.3152, 0.7783, 0.2581]], "relaxed_in": "r²SCAN+U (U = 1 eV on Cr)", "starting_structure": "a calculated one from the Alexandria database"}, "values": {"refractive_index_at_long_wavelengths": 2.24, "electronic_permittivity": 5.0, "refractive_index_at_589_nm": 2.41, "refractive_index_at_589_nm_by_polarisation": {"at 70° from b": 2.12, "at 33° from b": 2.49, "at 26° from a": 2.6}, "birefringence_at_long_wavelengths": 0.345, "birefringence_at_589_nm": 0.473, "abbe_number": null, "onset_of_direct_absorption_at_1_per_μm_eV": 2.44, "onset_above_band_gap_eV": 0.14, "onset_of_direct_absorption_at_10_per_μm_eV": 2.77, "direct_absorption_at_589_nm_per_μm": 0, "efficiency_of_an_ideal_solar_cell_0.5_μm_thick_by_direct_absorption_percent": 13.2}, "ground_state": {"method": "r²SCAN+U", "program": "dft", "energy_above_hull_meV_per_atom": 68, "magnetic_order": "ferromagnetic", "kind_of_order_is_decided_in_this_method": false}, "notes_on_the_results": {"notes": ["Every transition is moved up by 1.62 eV, which makes the least direct gap 2.34 eV, as in HSE06. The band gap in HSE06 is 2.30 eV, and without phonons nothing is absorbed between the two.", "The transition across r²SCAN+U's least direct gap, at the zone-boundary point k = (0.5, −0.5, 0), is forbidden or nearly so: its Kane energy 2|p|²/m is under 0.01 eV. No transition at that point up to 3.0 eV higher has a mean Kane energy of 1 eV.", "Some polarisation reaches 1 per μm at 2.36 eV, and at 2.60 eV all of them do, a spread of 0.23 eV. The first polarisation lies at 45° from a and the last at 47° from b, 63° apart.", "Up to 9 eV, the mean ε₂, smoothed by 0.1 eV, has peaks of 3.1 at 3.2 eV, 2.3 at 4.3 eV and 6.6 at 7.5 eV.", "The mean index rises by 0.2977 from 656 to 486 nm, for an Abbe number of 4.8, which doesn't count, since the crystal absorbs at or near those wavelengths.", "Sunlight (AM1.5G) offers 8.9 mA/cm² above the band gap of 2.30 eV, of which a film 500 nm thick on a mirror, with no reflection at its front, absorbs 7.2. With only the radiative loss of a perfect absorber with that gap, a film's efficiency would be 13.2%. That is as uncertain as the absorption near the edge.", "The shift exceeds the gap that it corrects, so the strength of the absorption near the edge is uncertain. Where that absorption is strong, the index is uncertain too, even at long wavelengths. In a magnet one shift for all transitions is crude, and those within an ion's own shell, which colour many such crystals, are missing.", "The remaining notes are on the crystal's structure and ground state.", "The crystal's relaxation began in space group R-3 with 10 atoms in the primitive cell, and didn't keep that symmetry.", "Learned potentials relaxed some other structures of this formula and put them higher, and DFT didn't calculate them, so one may still be lower.", "The magnetic order is undecided, since the lowest states are too close to rank with confidence.", "In our tests on oxides of tetravalent or pentavalent Cr, so narrow a gap in r²SCAN with a U was typically a quarter of HSE06's. So it may be several times too narrow, though the only one that we could set against measurement was too wide."]}, "run_times": {"this_property": ["HSE06 single point with band energies (10 atoms, 80 k-points, bands at 10 k-points, spin-polarised): 25 s on 16 vCPUs (AMD EPYC).", "r²SCAN+U single point with independent-particle optics (10 atoms, 448 k-points, 79 bands, k·p interpolation between the k-points, spin-polarised): 48 s on 16 vCPUs (AMD EPYC).", "r²SCAN+U single point with independent-particle optics (10 atoms, 448 k-points, 1 k-point for the optics, 23 empty bands, spin-polarised): 33 s on 16 vCPUs (AMD EPYC).", "Together these used 28 vCPU-minutes."]}}